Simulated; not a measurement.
{"material": "amorphous Y₀.₉Ga₀.₁O₁.₅ on monolayer MoS₂", "family": "amorphous insulators on monolayer channels", "design": {"channel": "MoS2", "host": "Y", "guest": "Ga", "share": 0.1, "nitrogen": 0}, "what": "one periodic stack of amorphous Y₀.₉Ga₀.₁O₁.₅ and monolayer MoS₂, with two interfaces", "formula": "Ga4Mo12Y40H8O70S24", "method": "A stack is periodic, with one perfect trigonal prismatic sheet of 12 formula units between the two faces of a film of the insulator. The film was melted and quenched alone by the learned potential PET-MAD, with every mass set to 25 u, and four hydrogens on each face, which extra anions balance (two H₂O in an oxide). Restraints kept it within 21 Å, the anions apart, and each hydrogen on an anion near its face. That potential, with D3's dispersion, laid the sheet on the film and set the stack's height. Then r²SCAN+rVV10 relaxed its atoms for up to about eight steps at Γ, and r²SCAN at one other k-point lined up the sheet and the film's middle by the potentials at their atoms. The insulator's edges are medians over 6 cells of the glass alone, which PET-MAD quenched and r²SCAN relaxed. They are from PBE0 with 1/ε∞ of exact exchange, in one snapshot of PET-MAD's zero-point and 300 K vibrations. The sheet is cut from the 2H crystal, as r²SCAN+rVV10 relaxes that. Its edges are the free sheet's in HSE06, each moved as spin–orbit coupling moves r²SCAN's. The code is our DFT code, but for the crystal, the spin–orbit shifts and the glass's ε∞, which are VASP's.", "check_against_measurements": {"summary": "This method failed its check, against 20 barriers for holes by photoemission on MoS₂ and WS₂ of one or more layers. A change of insulator was 1.31 eV off (root mean square), where 0.5 was allowed and predicting no change gives 1.28. The values were 1.0 eV off, and the worst, one each of TiO₂ and ZnO, 2.5 eV. Three changes of channel on silica were 0.95 eV off, against 0.57. Six conduction edges by internal photoemission were from 0.4 eV too low to 1.4 eV too high. These figures are from before hydrogen was tethered to the anions in the melt. The channel's gap, which the barrier for electrons subtracts, is unchecked, as are the density, the permittivity and the bonds.", "properties": {}}, "caveats": ["The barriers rest on the dipoles of the film's faces, which the potential and the assumed amount of hydrogen set, and the standard errors leave that out. The potential feels no long-range field, and nothing keeps a film unpolarised. So a stack's barriers are for the film's middle, between faces whose own can differ by 2 eV. An insulator that is grown on a sheet may meet it quite differently, and its screening of the sheet's gap isn't included.", "A stack has a gap if r²SCAN gives it over 0.3 eV at its one k-point. The others are averaged in, and the mean is unsound if they are the majority.", "By our own rule, a cell is partly crystallised if its cations' strongest Bragg peak is over half a perfect crystal's. Glassy ones have 0.15 to 0.4 of it, and some lie between.", "The hybrid's gaps of these glasses can miss those of real films by about 2 eV either way. Silica's is 9.9 eV against a measured 8.9 (Afanas'ev and Stesmans, 2000).", "The quick quench leaves defects in some films, such as molecules of water, or silicon with under four anions."], "this_stack": {"electron_barrier_ev": 3.133, "hole_barrier_ev": 0.454, "r2scan_gap_at_one_k_point_ev": 1.296}, "mean_of_all_stacks": {"electron_barrier_ev": 3.301, "hole_barrier_ev": 0.289, "percent_with_a_gap": 100.0}, "partly_crystallised": false, "strongest_bragg_peak_of_the_cations": 0.333, "closest_pair_across_without_hydrogen": {"atoms": "S–O", "angstrom": 2.84}, "hydrogens_on_no_anion": 0, "oxygens_with_two_or_more_hydrogens": 0, "quench_ps": 14.1, "structure_from_learned_potential": {"lattice_angstrom": [[11.0, 0.0, 0.0], [-5.5, 9.526, 0.0], [0.0, 0.0, 24.907]], "sites_fractional": [["Mo", 0.1992, 0.67, 0.0636], ["S", 0.8663, 0.3391, 0.0012], ["S", 0.8692, 0.3394, 0.1253], ["Mo", 0.3663, 0.0064, 0.0646], ["S", 0.0327, 0.6731, 0.0019], ["S", 0.034, 0.6715, 0.1267], ["Mo", 0.199, 0.1712, 0.0643], ["S", 0.8661, 0.8377, 0.0027], ["S", 0.8666, 0.8399, 0.1278], ["Mo", 0.366, 0.5039, 0.064], ["S", 0.0332, 0.1707, 0.0014], ["S", 0.0335, 0.1734, 0.1263], ["Mo", 0.5349, 0.8381, 0.0646], ["S", 0.2007, 0.5049, 0.0008], ["S", 0.1995, 0.5036, 0.1256], ["Mo", 0.5323, 0.338, 0.0644], ["S", 0.1985, 0.0041, 0.002], ["S", 0.1998, 0.006, 0.1273], ["Mo", 0.7, 0.6722, 0.0653], ["S", 0.3654, 0.3374, 0.0018], ["S", 0.3655, 0.3379, 0.1268], ["Mo", 0.8681, 0.0057, 0.0643], ["S", 0.5341, 0.6716, 0.0023], ["S", 0.5311, 0.6704, 0.1271], ["Mo", 0.6997, 0.1724, 0.0639], ["S", 0.3688, 0.8398, 0.0027], ["S", 0.3662, 0.8369, 0.1254], ["Mo", 0.8665, 0.5058, 0.0639], ["S", 0.5323, 0.1719, 0.0016], ["S", 0.5342, 0.1728, 0.1266], ["Mo", 0.0327, 0.8389, 0.0651], ["S", 0.6991, 0.5063, 0.0022], ["S", 0.6995, 0.5044, 0.127], ["Mo", 0.0343, 0.3382, 0.063], ["S", 0.7007, 0.005, 0.0019], ["S", 0.7027, 0.0076, 0.1261], ["O", 0.367, 0.3432, 0.8157], ["Ga", 0.4393, 0.6679, 0.4432], ["O", 0.6361, 0.4748, 0.3349], ["O", 0.2495, 0.4268, 0.526], ["Y", 0.5686, 0.2523, 0.304], ["O", 0.7513, 0.0616, 0.426], ["Y", 0.1568, 0.9233, 0.7189], ["Y", 0.8484, 0.5864, 0.7651], ["O", 0.2491, 0.8215, 0.2447], ["O", 0.1706, 0.5572, 0.2528], ["Y", 0.7607, 0.109, 0.2536], ["O", 0.2361, 0.7387, 0.8853], ["Y", 0.3931, 0.9555, 0.6062], ["O", 0.9361, 0.4897, 0.435], ["O", 0.8326, 0.7977, 0.3518], ["O", 0.7, 0.1458, 0.331], ["Y", 0.1582, 0.2148, 0.3128], ["Y", 0.1349, 0.2144, 0.667], ["Y", 0.1438, 0.8339, 0.838], ["Y", 0.8391, 0.8992, 0.7706], ["O", 0.3295, 0.9934, 0.7903], ["O", 0.9026, 0.1044, 0.8107], ["Y", 0.5508, 0.5722, 0.6876], ["O", 0.8092, 0.0834, 0.5645], ["Y", 0.199, 0.9907, 0.382], ["O", 0.1472, 0.5156, 0.6373], ["O", 0.4224, 0.1516, 0.2396], ["Ga", 0.2946, 0.9956, 0.273], ["Y", 0.6401, 0.9505, 0.5038], ["O", 0.4129, 0.5303, 0.2647], ["Y", 0.0196, 0.2857, 0.5481], ["O", 0.0617, 0.8427, 0.6228], ["O", 0.3371, 0.2479, 0.4682], ["Ga", 0.8818, 0.7468, 0.6511], ["O", 0.682, 0.9479, 0.7275], ["O", 0.3818, 0.5898, 0.728], ["O", 0.6064, 0.7951, 0.4073], ["O", 0.5704, 0.1708, 0.6266], ["O", 0.4585, 0.7908, 0.8218], ["O", 0.0841, 0.305, 0.7345], ["Y", 0.3683, 0.3139, 0.5553], ["O", 0.5297, 0.8635, 0.5974], ["O", 0.18, 0.9304, 0.4691], ["O", 0.6178, 0.2618, 0.4273], ["Y", 0.7188, 0.6635, 0.5187], ["O", 0.6013, 0.4195, 0.7242], ["Y", 0.8948, 0.8692, 0.2702], ["O", 0.7205, 0.7394, 0.628], ["O", 0.2666, 0.1596, 0.7117], ["Ga", 0.7265, 0.1927, 0.587], ["O", 0.7301, 0.5801, 0.4408], ["Y", 0.7468, 0.9616, 0.6418], ["O", 0.9963, 0.2694, 0.4657], ["Y", 0.2048, 0.3411, 0.4363], ["O", 0.5234, 0.6974, 0.5108], ["Y", 0.9293, 0.5063, 0.2439], ["Y", 0.859, 0.9448, 0.4171], ["O", 0.1054, 0.7493, 0.381], ["O", 0.8748, 0.3769, 0.5658], ["O", 0.5394, 0.9783, 0.2292], ["O", 0.9293, 0.6543, 0.5283], ["O", 0.195, 0.4782, 0.8202], ["Y", 0.5812, 0.6575, 0.3338], ["O", 0.9063, 0.6764, 0.8477], ["O", 0.1305, 0.9906, 0.2942], ["O", 0.9181, 0.7813, 0.723], ["Y", 0.442, 0.5794, 0.808], ["O", 0.4196, 0.5167, 0.4025], ["Y", 0.4404, 0.2254, 0.7685], ["O", 0.0741, 0.9845, 0.8003], ["Y", 0.479, 0.934, 0.7524], ["O", 0.9383, 0.4712, 0.3276], ["O", 0.3276, 0.8891, 0.6864], ["O", 0.8935, 0.6696, 0.2665], ["O", 0.6648, 0.8276, 0.2687], ["O", 0.6608, 0.6691, 0.7753], ["O", 0.6152, 0.1699, 0.7515], ["O", 0.7477, 0.3021, 0.2415], ["O", 0.2283, 0.7306, 0.5556], ["O", 0.2512, 0.611, 0.4361], ["O", 0.8165, 0.1991, 0.6579], ["O", 0.4021, 0.4617, 0.6234], ["Y", 0.7652, 0.4078, 0.493], ["O", 0.8952, 0.4192, 0.7425], ["Y", 0.1457, 0.5309, 0.7303], ["Y", 0.7126, 0.3347, 0.6795], ["O", 0.3519, 0.2353, 0.3527], ["Y", 0.882, 0.2868, 0.3921], ["O", 0.8649, 0.8921, 0.5014], ["O", 0.3894, 0.0104, 0.339], ["O", 0.846, 0.562, 0.6555], ["O", 0.6177, 0.1397, 0.5243], ["O", 0.5906, 0.4296, 0.5294], ["O", 0.0978, 0.7068, 0.7656], ["Y", 0.1754, 0.5946, 0.3492], ["O", 0.407, 0.7397, 0.3288], ["Y", 0.1313, 0.2168, 0.8051], ["Y", 0.8658, 0.6098, 0.3647], ["Y", 0.3483, 0.6178, 0.5797], ["O", 0.9472, 0.0218, 0.6874], ["O", 0.0723, 0.0994, 0.3903], ["Y", 0.4238, 0.7477, 0.2442], ["Y", 0.0226, 0.6037, 0.5991], ["O", 0.4502, 0.9174, 0.4555], ["O", 0.3205, 0.0806, 0.5596], ["Y", 0.5434, 0.9526, 0.3745], ["Y", 0.5193, 0.3899, 0.4133], ["Y", 0.8379, 0.1917, 0.7469], ["O", 0.9534, 0.103, 0.2697], ["Y", 0.0842, 0.9588, 0.5431], ["O", 0.1106, 0.3632, 0.3586], ["O", 0.1206, 0.1644, 0.5797], ["Y", 0.1239, 0.7018, 0.469], ["Y", 0.4296, 0.0971, 0.4809], ["H", 0.1983, 0.8053, 0.2115], ["H", 0.448, 0.4885, 0.2397], ["H", 0.1911, 0.4822, 0.248], ["H", 0.4993, 0.0389, 0.2219], ["H", 0.2609, 0.7348, 0.9219], ["H", 0.8501, 0.6561, 0.8792], ["H", 0.39, 0.7845, 0.8488], ["H", 0.1752, 0.5287, 0.8476]]}, "structure_after_r2scan": {"lattice_angstrom": [[11.0, 0.0, 0.0], [-5.5, 9.526, 0.0], [0.0, 0.0, 24.907]], "sites_fractional": [["Mo", 0.2379, 0.6688, 0.0664], ["S", 0.9053, 0.3375, 0.0051], ["S", 0.9083, 0.3377, 0.1304], ["Mo", 0.4061, 0.0049, 0.0678], ["S", 0.0701, 0.6703, 0.005], ["S", 0.0733, 0.6703, 0.1302], ["Mo", 0.24, 0.1709, 0.0677], ["S", 0.9063, 0.8377, 0.0055], ["S", 0.9068, 0.8396, 0.1313], ["Mo", 0.4069, 0.5042, 0.0671], ["S", 0.0734, 0.1704, 0.0046], ["S", 0.0744, 0.1723, 0.1304], ["Mo", 0.5734, 0.8374, 0.0677], ["S", 0.24, 0.5034, 0.0038], ["S", 0.2404, 0.504, 0.1295], ["Mo", 0.5727, 0.3373, 0.068], ["S", 0.239, 0.0036, 0.005], ["S", 0.2399, 0.005, 0.1308], ["Mo", 0.7401, 0.6714, 0.0685], ["S", 0.4067, 0.337, 0.0048], ["S", 0.4059, 0.3377, 0.1308], ["Mo", 0.9072, 0.0055, 0.0678], ["S", 0.5747, 0.6716, 0.005], ["S", 0.572, 0.6704, 0.1308], ["Mo", 0.7386, 0.1713, 0.068], ["S", 0.4073, 0.8382, 0.0051], ["S", 0.4032, 0.8339, 0.1287], ["Mo", 0.9054, 0.504, 0.068], ["S", 0.5726, 0.1712, 0.005], ["S", 0.5722, 0.1716, 0.1306], ["Mo", 0.0728, 0.8379, 0.0682], ["S", 0.7393, 0.5048, 0.0055], ["S", 0.7389, 0.5037, 0.1313], ["Mo", 0.0738, 0.3376, 0.0669], ["S", 0.7399, 0.0051, 0.0053], ["S", 0.74, 0.0048, 0.1306], ["O", 0.3546, 0.3484, 0.816], ["Ga", 0.4286, 0.6657, 0.4413], ["O", 0.6306, 0.4716, 0.3308], ["O", 0.2392, 0.4248, 0.5256], ["Y", 0.5672, 0.2507, 0.2992], ["O", 0.7377, 0.0574, 0.4269], ["Y", 0.1422, 0.9311, 0.7161], ["Y", 0.8374, 0.5901, 0.7625], ["O", 0.2442, 0.8321, 0.2362], ["O", 0.1569, 0.5586, 0.2522], ["Y", 0.7497, 0.0917, 0.2549], ["O", 0.2363, 0.7677, 0.8894], ["Y", 0.3846, 0.9559, 0.6045], ["O", 0.9218, 0.4884, 0.4348], ["O", 0.8201, 0.7839, 0.3492], ["O", 0.6925, 0.1446, 0.3302], ["Y", 0.1406, 0.2081, 0.3133], ["Y", 0.1365, 0.2418, 0.6655], ["Y", 0.134, 0.8374, 0.8345], ["Y", 0.8243, 0.8998, 0.7697], ["O", 0.3186, 0.9998, 0.7879], ["O", 0.8959, 0.1052, 0.8095], ["Y", 0.5372, 0.5728, 0.6865], ["O", 0.7971, 0.0828, 0.5638], ["Y", 0.1856, 0.9829, 0.3793], ["O", 0.128, 0.4988, 0.6327], ["O", 0.4187, 0.1561, 0.2341], ["Ga", 0.2894, 0.0023, 0.2689], ["Y", 0.6256, 0.9441, 0.5058], ["O", 0.4143, 0.5475, 0.2602], ["Y", 0.0065, 0.2851, 0.5493], ["O", 0.0471, 0.8416, 0.6205], ["O", 0.3296, 0.2513, 0.4668], ["Ga", 0.8681, 0.7431, 0.6488], ["O", 0.6719, 0.9515, 0.7264], ["O", 0.3689, 0.5931, 0.7252], ["O", 0.5955, 0.7923, 0.4047], ["O", 0.5562, 0.1679, 0.6281], ["O", 0.4499, 0.7993, 0.8201], ["O", 0.074, 0.3137, 0.7348], ["Y", 0.3571, 0.3111, 0.5555], ["O", 0.5187, 0.8591, 0.5972], ["O", 0.1679, 0.9286, 0.4675], ["O", 0.6023, 0.2555, 0.4286], ["Y", 0.7025, 0.6602, 0.5203], ["O", 0.5893, 0.4221, 0.7231], ["Y", 0.8911, 0.8658, 0.2688], ["O", 0.7081, 0.7378, 0.6251], ["O", 0.2458, 0.1713, 0.7189], ["Ga", 0.7113, 0.1891, 0.5874], ["O", 0.7058, 0.5657, 0.442], ["Y", 0.7432, 0.9658, 0.6423], ["O", 0.9849, 0.2681, 0.4662], ["Y", 0.1953, 0.3476, 0.438], ["O", 0.5098, 0.6929, 0.5093], ["Y", 0.9175, 0.4977, 0.2423], ["Y", 0.8413, 0.9357, 0.4159], ["O", 0.0927, 0.7442, 0.3798], ["O", 0.8564, 0.3727, 0.5646], ["O", 0.5302, 0.9804, 0.2252], ["O", 0.9188, 0.6522, 0.5265], ["O", 0.1891, 0.5054, 0.8178], ["Y", 0.5724, 0.658, 0.3323], ["O", 0.896, 0.6778, 0.8456], ["O", 0.1222, 0.9869, 0.2915], ["O", 0.9025, 0.7847, 0.72], ["Y", 0.4265, 0.5837, 0.8061], ["O", 0.4097, 0.5152, 0.3995], ["Y", 0.4336, 0.2328, 0.7696], ["O", 0.0579, 0.9756, 0.7985], ["Y", 0.468, 0.94, 0.7496], ["O", 0.9198, 0.4694, 0.3263], ["O", 0.3134, 0.8949, 0.6845], ["O", 0.9121, 0.6867, 0.2458], ["O", 0.6595, 0.8421, 0.2707], ["O", 0.6449, 0.6698, 0.7732], ["O", 0.6049, 0.174, 0.751], ["O", 0.739, 0.2902, 0.2366], ["O", 0.2155, 0.7248, 0.5546], ["O", 0.2371, 0.6018, 0.4354], ["O", 0.8038, 0.1996, 0.657], ["O", 0.3745, 0.4456, 0.6268], ["Y", 0.7468, 0.4069, 0.4939], ["O", 0.8839, 0.4219, 0.7421], ["Y", 0.1314, 0.5358, 0.7304], ["Y", 0.7004, 0.334, 0.6796], ["O", 0.3363, 0.2305, 0.3481], ["Y", 0.8667, 0.2812, 0.3941], ["O", 0.8483, 0.8869, 0.4998], ["O", 0.3831, 0.0127, 0.3348], ["O", 0.8378, 0.5617, 0.6555], ["O", 0.5902, 0.1219, 0.5275], ["O", 0.5852, 0.4326, 0.5387], ["O", 0.0848, 0.7119, 0.7621], ["Y", 0.1593, 0.5885, 0.3503], ["O", 0.3908, 0.7383, 0.3297], ["Y", 0.1233, 0.2048, 0.798], ["Y", 0.8503, 0.5991, 0.3714], ["Y", 0.3329, 0.6131, 0.5796], ["O", 0.9433, 0.0377, 0.6896], ["O", 0.0533, 0.0853, 0.3868], ["Y", 0.4075, 0.753, 0.2461], ["Y", 0.0077, 0.5983, 0.5975], ["O", 0.433, 0.9082, 0.4542], ["O", 0.3055, 0.0783, 0.5584], ["Y", 0.5321, 0.9523, 0.375], ["Y", 0.4994, 0.3777, 0.4069], ["Y", 0.8313, 0.1951, 0.7466], ["O", 0.9491, 0.0976, 0.2626], ["Y", 0.0706, 0.9591, 0.5427], ["O", 0.0929, 0.3571, 0.3584], ["O", 0.1076, 0.1638, 0.5799], ["Y", 0.1161, 0.7023, 0.4699], ["Y", 0.4128, 0.0907, 0.4803], ["H", 0.1422, 0.7781, 0.2357], ["H", 0.4471, 0.5007, 0.2366], ["H", 0.1793, 0.4852, 0.2462], ["H", 0.4938, 0.0444, 0.2177], ["H", 0.2747, 0.7649, 0.9235], ["H", 0.8332, 0.67, 0.8739], ["H", 0.3862, 0.7989, 0.8478], ["H", 0.1719, 0.5567, 0.8455]]}, "definitions": "The barrier for holes is the channel's valence edge less the insulator's, and that for electrons is the insulator's conduction edge less the channel's. By our own rule, the glass's valence edge passes over one filled level for every 20 anions, which in oxides usually puts it 0.2 to 0.7 eV under the highest, and with nitrogen can put it further. Its conduction edge passes over up to as many empty levels that are spread over fewer than ten atoms.", "run_times": ["r²SCAN and HSE06 on the channel in our DFT code, 2 runs (3 to 12 atoms): 8 to 30 s each on 16 vCPUs (AMD EPYC, Intel Xeon).", "melt, quench and vibrations of the glass with PET-MAD, 6 runs (100 atoms): 735 to 2,559 s each on 4 vCPUs (AMD EPYC, Intel Xeon).", "r²SCAN relaxation of the glass in our DFT code, 6 runs (100 atoms): 115 to 402 s each on 16 vCPUs (AMD EPYC, Intel Xeon).", "levels of the glass in our DFT code, once with HSE06 and twice with dielectric-dependent PBE0, 6 runs (100 atoms): 218 to 368 s each on 16 vCPUs (AMD EPYC).", "melt and quench of the film with PET-MAD, 16 runs (122 atoms): 1,410 to 2,651 s each on 4 vCPUs (AMD EPYC).", "relaxation of the sheet on the film with PET-MAD and D3, 16 runs (158 atoms): 392 to 1,080 s each on 4 vCPUs (AMD EPYC).", "r²SCAN+rVV10 relaxation of the stack in our DFT code, 16 runs (158 atoms): 68 to 136 s each on 16 vCPUs (AMD EPYC, Intel Xeon)."]}